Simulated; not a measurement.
{"formula": "TmHO", "space_group": "F-43m", "property": "band gap", "method": {"name": "HSE06, without phonons or spin–orbit coupling", "program": "our DFT code", "known_error": "In our tests on crystals other than halides to which it gave 4 to 6 eV, HSE06 missed 14 measured band gaps by 0.4 eV on average, nearly always too narrow, and 28 edges of absorption by as much, either way."}, "notes": ["HSE06's band edges were sought on its k-mesh, at points where the ground state's bands lie at or near their edges, and where its own levels pointed to a narrower gap. So a place that symmetry doesn't fix is usually taken from those bands, and is only rough.", "Real 4f levels can lie within the gap, and absorb light below it.", "Coordinates of k are in the reciprocal axes of the conventional cell.", "The remaining notes are on the crystal's structure and ground state.", "Tm is calculated as trivalent, with its 4f electrons held in the core, so their moment and levels are left out. Its PAW file is pslibrary's, regenerated with an added f projector that was set by agreement with VASP.", "Tm's empty 4f level may really lie below the conduction band, and narrow the gap."], "values": {"band_gap_eV": 5.1, "gap_type": "indirect", "valence_top_at": "near k = (0.38, 0.38, 0.38)", "conduction_bottom_at": "near k = (0.52, 0, 0)", "least_direct_gap_eV": 5.66, "least_direct_gap_at": "near k = (0.51, 0.01, 0.01)"}, "structure": {"cell": {"a": 5.162}, "sites": [["Tm", "4a", 0, 0, 0], ["O", "4c", 0.25, 0.25, 0.25], ["H", "4d", 0.75, 0.75, 0.75]], "relaxed_in": "r²SCAN", "starting_structure": "a calculated one from the Alexandria database"}, "ground_state": {"method": "r²SCAN", "program": "our DFT code", "energy_above_hull_meV_per_atom": 0, "band_gap_eV": 4.31, "magnetic_order_without_4f_moments": "none"}, "run_times": {"this_property": ["Our DFT code, HSE06 single point with band energies (3 atoms, 5×5×5 k-mesh, bands at 6 k-points): 19 s on 16 vCPUs (Intel Xeon)."]}}